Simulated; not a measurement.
{"formula": "CuGaRhO4", "space_group": "Imma", "property": "band gap", "method": {"name": "HSE06, without phonons or spin–orbit coupling", "program": "dft", "known_error": "In our tests on nine magnetic oxides of copper, HSE06's gap was always wider than the measured one, by 1.4 eV on average."}, "notes": ["The least direct gap is taken within one spin.", "HSE06's band edges were sought on its k-mesh, at points where the ground state's bands lie at or near their edges, and where its own levels pointed to a narrower gap. So a place that symmetry doesn't fix is usually taken from those bands, and is only rough.", "Coordinates of k are in the reciprocal axes of the conventional cell.", "The remaining notes are on the crystal's structure and ground state.", "r²SCAN binds monovalent Cu in oxides too weakly against divalent Cu and the metal, by about 0.1 eV for each Cu atom in our test against measurement. So it makes Cu₂O unstable against CuO and Cu, though the real one is stable.", "Without a U, r²SCAN can turn an insulating oxide or halide with moments into a metal.", "r²SCAN can give a metal moments that are too large, or that the real one lacks, and can choose the wrong order."], "caution": "Some of these results are doubtful; see the notes after them.", "values": {"band_gap_eV": 1.61, "gap_type": "between opposite spins", "valence_top_at": "zone-boundary point k = (0, 0, 1)", "conduction_bottom_at": "zone-boundary point k = (0, 0.5, 0.5)", "least_direct_gap_eV": 1.71, "least_direct_gap_at": "near k = (0, 0, 0.66)", "sizes_of_the_largest_moments_within_atomic_spheres_μB": {"Cu": 0.75}}, "structure": {"cell": {"a": 5.809, "b": 5.954, "c": 8.605}, "sites": [["Cu", "4e", 0, 0.25, 0.6257], ["Ga", "4c", 0.25, 0.25, 0.25], ["Rh", "4a", 0, 0, 0], ["O", "8h", 0, 0.0245, 0.2361], ["O", "8i", 0.2359, 0.25, 0.0178]], "relaxed_in": "r²SCAN", "starting_structure": "a calculated one from the Alexandria database"}, "ground_state": {"method": "r²SCAN", "program": "dft", "energy_above_hull_meV_per_atom": 35, "band_gap_eV": 0.0, "magnetic_order": "ferromagnetic"}, "notes_on_the_results": {"notes": ["The valence top is in the majority spin, and the conduction bottom in the other.", "HSE06 can hold up moments and open a false gap in a compound of a 4d or 5d metal that is really a metal, as many ruthenates and molybdates are.", "The structure was relaxed as a metal's, since r²SCAN leaves it no gap."]}, "run_times": {"this_property": ["HSE06 single point with band energies, 3 runs (14 atoms, 5×5×5 k-mesh, spin-polarised): from 48 s (bands at 11 k-points) to 62 s (bands at 7 k-points) on 16 vCPUs, summing to 2.7 min."]}}